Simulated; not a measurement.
{"formula": "Cs3AuSe", "space_group": "P2_1/m", "property": "Bader charges", "method": {"name": "r²SCAN+rVV10, with Bader's analysis of the density", "program": "our DFT code", "known_error": "In our tests on over 100 crystals, our DFT code's and VASP's mean charges of an element differed by 0.01 e in the median, and by about 0.3 e at most, in perchlorates, where our DFT code's match a calculation with all the electrons."}, "notes": ["A Bader charge is not an oxidation state: in a salt it's usually smaller, and in an alloy it also counts how the atoms share the space.", "Our own script averages the atoms' charges, and gives any maximum of the density on a bond between two like atoms of a non-metal or metalloid to those atoms.", "The values leave out spin–orbit coupling."], "caution": "The crystal's structure or ground state is in some doubt; see the notes after the results.", "structure": {"cell": {"a": 9.063, "b": 5.224, "c": 9.439, "beta": 113.51}, "sites": [["Cs", "2e", 0.0601, 0.25, 0.1999], ["Cs", "2e", 0.3293, 0.25, 0.9301], ["Cs", "2e", 0.631, 0.25, 0.4196], ["Au", "2e", 0.0497, 0.25, 0.5583], ["Se", "2e", 0.6698, 0.25, 0.8204]], "relaxed_in": "r²SCAN+rVV10", "starting_structure": "a calculated one from the Alexandria database"}, "values": {"mean_charges_e": {"Cs": 0.73, "Au": -0.74, "Se": -1.45}, "mean_basin_volumes_Å3": {"Cs": 39.8, "Au": 37.4, "Se": 47.9}}, "ground_state": {"method": "r²SCAN+rVV10", "program": "our DFT code", "energy_above_hull_meV_per_atom": 16, "magnetic_order": "none"}, "notes_on_the_results": {"notes": ["The remaining notes are on the crystal's structure and ground state.", "The crystal's relaxation began in space group P-1 with 10 atoms in the primitive cell, and ended within 0.03 Å of the higher symmetry of space group P2_1/m.", "At its size, the gap in r²SCAN+rVV10 is typically 20 to 40% too narrow, by our tests, and can be under half the real one."]}, "run_times": {"this_property": ["Our DFT code, r²SCAN+rVV10 single point with Bader charges (10 atoms, 96 k-points): 24 s on 16 vCPUs (Intel Xeon)."]}}